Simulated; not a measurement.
{"formula": "MnPdZn2", "space_group": "I4/mmm", "property": "plasma frequency and Fermi velocity", "method": {"name": "r²SCAN", "program": "The DFT code and BoltzTraP2 26.3.1", "known_error": "In our tests on 28 metals, its plasma frequencies missed the measured ones by 13% in the median and were mostly too high, most of all in the magnets Fe and FeSn, at 1.7 and 2.6 times the measured."}, "notes": ["BoltzTraP2 interpolated the bands from 7356 irreducible k-points. The sums over the Fermi surface are at 300 K, without spin–orbit coupling, averaged over magnetic domains. The plasma frequency is Drude's, unscreened. All electrons are taken to have one mean free path λ, which isn't calculated. Correlations that make electrons heavier are left out.", "These are the figures of the magnetic order that is given, and can change much with that order.", "The remaining notes are on the crystal's structure and ground state.", "r²SCAN can give a metal moments that are too large, or that the real one lacks, and can choose the wrong order."], "caution": "The crystal's structure or ground state is in some doubt; see the notes after the results.", "values": {"plasma_frequency_eV": 4.41, "rms_fermi_velocity_1e5_m_per_s": 5.53, "resistivity_times_mean_free_path_1e-16_ohm_m2": 15.2, "lowest_plasma_frequency_eV": 4.36, "highest_plasma_frequency_eV": 4.51, "resistivity_times_mean_free_path_along_best_axis_1e-16_ohm_m2": 13.9, "resistivity_times_mean_free_path_along_worst_axis_1e-16_ohm_m2": 15.9}, "structure": {"cell": {"a": 3.867, "c": 7.594}, "sites": [["Mn", "2a", 0, 0, 0], ["Pd", "2b", 0, 0, 0.5], ["Zn", "4d", 0, 0.5, 0.25]], "relaxed_in": "r²SCAN", "starting_structure": "a calculated one from the Open Quantum Materials Database"}, "ground_state": {"method": "r²SCAN", "program": "dft", "energy_above_hull_meV_per_atom": 0, "magnetic_order": "antiferromagnetic"}, "notes_on_the_results": {"notes": ["The plasma frequency is 4.36 eV in the ab plane and 4.51 along c, with a root mean square of 4.41. On their own k-mesh, these sums have 0.35 states per eV and atom at the Fermi level.", "The resistivity times λ is 15.9 × 10⁻¹⁶ Ω m² in the ab plane and 13.9 along c, with a harmonic mean of 15.2.", "The remaining notes are on the crystal's structure and ground state.", "In its magnetic order, a distortion strains the crystal by up to 1.9% and shifts atoms by up to 0.03 Å, which is averaged out in the structure that is given."]}, "run_times": {"this_property": ["r²SCAN single point with band energies, 32 runs (16 atoms, 1,152 k-points, spin-polarised): from 39 s (bands at 70 k-points) to 2.3 min (bands at 491 k-points) on 16 vCPUs, summing to 41 min.", "BoltzTraP2, band interpolation and Boltzmann transport, 5 runs (16 atoms, 12 bands): from 9 s (405 irreducible k-points) to 63 s (2,682 irreducible k-points) on 4 vCPUs (AMD EPYC), summing to 1.9 min.", "BoltzTraP2, band interpolation and Boltzmann transport (16 atoms, 12 bands, 7,356 irreducible k-points): 2.9 min on 32 vCPUs (Intel Xeon).", "Together these used 13 vCPU-hours."]}}